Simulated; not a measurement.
{"formula": "CoNi12Ga3", "space_group": "P4/mmm", "property": "relaxed structure and formation energy", "method": {"name": "r²SCAN", "program": "dft", "known_error": "On magnetic metals in our tests, it missed measured formation enthalpies by 0.08 eV per atom and volumes by 2% on average. Its competing phases and elements may have used any of our builds. Put on one zero, their energies agreed within 0.13 meV per atom in nine of ten, but about one magnetic run in fifty ended in another state."}, "notes": ["A learned potential took the relaxation's first steps, and DFT finished it. No distortion of lower symmetry was looked for, except any that an order of spins or orbitals brings, so the crystal may be unstable against one.", "The hull is built from a list of measured and predicted phases of these elements, in the same method. Most of those were relaxed by a learned potential and then loosely by DFT, which in a few left the potential's cell as it was.", "In our tests the cohesive energies of 22 transition metals missed by 0.4 eV per atom on average, and a compound carries its elements' errors in proportion.", "The states at the Fermi level are averaged over about 0.1 eV.", "A label such as Ni1 counts that element's sites, in the structure's order.", "The formation energy is relative to ferromagnetic fcc Co (lower in r²SCAN than its usual form), ferromagnetic fcc Ni and α-Ga.", "Our list of phases has no other structure of this formula, so none was compared.", "r²SCAN puts the magnetic metals Cr, Fe and Co too low in energy beside many of their compounds, so one that has been made can seem unstable, most of all where that element is among its competing phases. In our tests, the formation energies of CoSb, Co₂P, Zr₂Co, HfCo₂, FeGe, FeSi and Cr₃Si lay about 0.1 to 0.2 eV per atom above measured ones, but those of Pt's alloys with Cr or Fe (CrPt₃, FePt, FePt₃ and Fe₃Pt) lay about as far below.", "r²SCAN can give a metal moments that are too large, or that the real one lacks, and can choose the wrong order."], "values": {"formation_energy_eV_per_atom": -0.208, "energy_above_hull_meV_per_atom": 3, "cohesive_energy_eV_per_atom": 4.53, "band_gap_eV": 0.0, "states_at_fermi_level_per_eV_per_atom": 0.57, "unenhanced_sommerfeld_coefficient_mJ_per_K2_per_mol_of_atoms": 1.34, "density_g_per_cm3": 9.21, "volume_Å3_per_atom": 10.96, "magnetic_order": "ferromagnetic", "kind_of_order_is_decided_in_this_method": true, "net_moment_μB_per_formula_unit": 7.28, "dimensions_of_bonding": 3, "is_polar": false, "nearest_neighbours_Å": {"Co–Ni": 2.46, "Ni–Ni": 2.46, "Ni–Ga": 2.49}, "neighbours": {"Co": "12 Ni (8 at 2.46 and 4 at 2.49 Å) [cuboctahedron]", "Ni1": "8 Ni at 2.46 Å and 4 Co at 2.49 Å [cuboctahedron]", "Ni2, Ni3 and Ni5": "4 Ga at 2.49 to 2.50 Å and 8 Ni at 2.49 to 2.51 Å [cuboctahedron]", "Ni4": "2 Co at 2.46 Å, 8 Ni (2 at 2.46, 4 at 2.49 and 2 at 2.51 Å) and 2 Ga at 2.52 Å [cuboctahedron]", "Ga1 and Ga2": "12 Ni at 2.49 to 2.52 Å [cuboctahedron]"}, "shortest_distances_of_other_pairs_Å": {"Co–Ga": 3.52, "Co–Co": 3.52, "Ga–Ga": 3.52}, "lowest_mixture_of_other_formulas": [{"formula": "Ni3Ga", "space_group": "Pm-3m", "share_of_atoms": 0.75, "formation_energy_eV_per_atom": -0.278, "structure_is_from": "the Materials Project"}, {"formula": "CoNi8", "space_group": "I4/mmm", "share_of_atoms": 0.161, "formation_energy_eV_per_atom": -0.007, "structure_is_from": "Alexandria"}, {"formula": "CoNi", "space_group": "Pmma", "share_of_atoms": 0.089, "formation_energy_eV_per_atom": -0.024, "structure_is_from": "our own calculations"}], "energy_above_that_mixture_meV_per_atom": 3}, "structure": {"cell": {"a": 3.523, "c": 14.133}, "sites": [["Co", "1a", 0, 0, 0], ["Ni", "1c", 0.5, 0.5, 0], ["Ni", "1d", 0.5, 0.5, 0.5], ["Ni", "2h", 0.5, 0.5, 0.248], ["Ni", "4i", 0, 0.5, 0.1214], ["Ni", "4i", 0, 0.5, 0.374], ["Ga", "1b", 0, 0, 0.5], ["Ga", "2g", 0, 0, 0.2492]], "relaxed_in": "r²SCAN", "before_relaxation": {"source": "a calculated one from the Alexandria database", "space_group": "P4/mmm", "cell": {"a": 3.566, "c": 14.281}, "sites": [["Co", "1a", 0, 0, 0], ["Ni", "1c", 0.5, 0.5, 0], ["Ni", "1d", 0.5, 0.5, 0.5], ["Ni", "2h", 0.5, 0.5, 0.2473], ["Ni", "4i", 0, 0.5, 0.1202], ["Ni", "4i", 0, 0.5, 0.3738], ["Ga", "1b", 0, 0, 0.5], ["Ga", "2g", 0, 0, 0.249]]}}, "notes_on_the_results": {"notes": ["The relaxed crystal is itself among the listed phases, one from Alexandria."]}, "run_times": {"relaxation_and_ground_state": ["The learned potential PET-OMat, first guess at the structure, which DFT may not use (16 atoms): 11 s on 4 vCPUs (AMD EPYC).", "r²SCAN single point, 8 runs (16 atoms): from 12 s (50 k-points, spin-polarised) to 63 s (196 k-points, spin-polarised, light settings) on 4 vCPUs (Intel Xeon), summing to 4.5 min.", "r²SCAN single point, 5 runs (spin-polarised): from 18 s (32 atoms, 98 k-points, light settings) to 4.4 min (32 atoms, 576 k-points) on 16 vCPUs, summing to 8.3 min.", "r²SCAN relaxation, 2 runs (spin-polarised): 20 s (16 atoms, 256 k-points, 5 steps) and 77 s (32 atoms, 128 k-points, 4 steps) on 16 vCPUs (AMD EPYC).", "r²SCAN single point, 4 runs (32 atoms, spin-polarised, light settings): from 37 s (100 k-points) to 5.8 min (98 k-points) on 16 vCPUs (AMD EPYC), summing to 9.6 min.", "r²SCAN single point (64 atoms, 49 k-points, spin-polarised, light settings): 65 min on 32 vCPUs (Intel Xeon).", "r²SCAN single point, with its SCF unconverged (64 atoms, 49 k-points, spin-polarised, light settings): 7.8 min on 16 vCPUs (AMD EPYC).", "r²SCAN single point with band energies (16 atoms, 1,176 k-points, bands at 141 k-points, spin-polarised): 66 s on 16 vCPUs (AMD EPYC).", "Together these used 43 vCPU-hours."]}}